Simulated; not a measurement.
{"formula": "Ca3Au2Zn", "space_group": "P4/mmm", "property": "orbital make-up of the electronic states", "method": {"name": "r²SCAN, with Löwdin's projections of the states", "program": "our DFT code", "known_error": "In our tests on 61 crystals, our DFT code and VASP agreed within 0.05 eV on a centre and 1 point on a share nine times in ten, but another choice of orbitals often changes a share by 10 to 60% of itself, and typically moves a centre by 0.1 eV, or by 0.3 for an early metal's d and 0.7 for a metal's p."}, "notes": ["Our DFT code projects the states on free atoms' orbitals, made orthogonal by Löwdin's method, and our own script averages over energy, so counts and shares are approximate.", "A shell's centre is the mean energy of the middle 80% of its filled states, over all its element's atoms, and its marks are the means around their 10% and 90% points. Its count includes its share of the bonds, so a formally empty shell has one too.", "In our tests against measurement (in arXiv:1505.05245 and arXiv:2007.11150), r²SCAN put the d states of Zn and Cd 1.6 to 3.2 eV too high.", "Energies are from the Fermi level, and states are counted down to −12 eV, or −17 for Zn 3d. A shell may have gaps between its marks, so its centre is a mean and needn't be a level. Weight in a distant band can pull a mark far out, and the centre too.", "Densities of states are of both spins, and are converged to about 5%, except beside narrow peaks and in dips. Those at the Fermi level are averaged over about 0.1 eV, so beside a steep edge they take in its tail.", "The empty d shell of Ca is projected on for the shares, and not for the counts.", "The d shell of Ca is wide enough to take in part of the neighbours' states, so its weight at the Fermi level can be too high.", "These states are calculated without spin–orbit coupling, which would split Au 5d."], "caution": "Some of these results are doubtful; see the notes after them.", "values": {"filled_shells": {"Au 5d": {"electrons_per_atom": 9.9, "centre_eV": -4.69, "lower_mark_eV": -5.2, "upper_mark_eV": -4.1}, "Zn 3d": {"electrons_per_atom": 10.0, "centre_eV": -7.22, "lower_mark_eV": -7.3, "upper_mark_eV": -7.1}}, "states_at_the_fermi_level_per_eV_per_atom": 0.7, "mean_states_per_eV_per_atom_in_ranges_from_the_fermi_level": {"−1.5 to 0 eV": 0.4, "−0.3 to 0 eV": 0.74, "0 to 0.3 eV": 0.61, "0 to 1.5 eV": 0.52}, "shares_at_the_fermi_level_percent": {"Ca 3d": 49, "Au 5d": 2, "the rest": 49}, "states_at_the_fermi_level_per_eV_per_atom_of_its_element": {"Ca 3d": 0.68, "Au 5d": 0.052, "Zn 3d": 0.006}}, "structure": {"cell": {"a": 3.615, "c": 10.901}, "sites": [["Ca", "1a", 0, 0, 0], ["Ca", "2g", 0, 0, 0.3288], ["Au", "2h", 0.5, 0.5, 0.1675], ["Zn", "1d", 0.5, 0.5, 0.5]], "relaxed_in": "r²SCAN", "starting_structure": "a calculated one from the Alexandria database"}, "ground_state": {"method": "r²SCAN", "program": "our DFT code", "energy_above_hull_meV_per_atom": 62, "magnetic_order": "none"}, "notes_on_the_results": {"notes": ["Within 1.5 eV of the Fermi level the density of states, per eV and atom and averaged over about 0.1 eV, is highest (0.78) at −0.10 eV. Within 1.5 eV of the Fermi level it is lowest (0.16) at the lower end of that range.", "The rest of the states lies in shells that aren't named, such as most elements' outer s, or in no orbital, as between the atoms. At the Fermi level it is so large that the named shells are a poor description. Most metals' empty p shells aren't projected on, so their neighbours' counts and shares take in part of that weight.", "The remaining notes are on the crystal's structure and ground state.", "Another structure of this formula, one from Alexandria in space group Pnma, lies 41 meV per atom below the crystal.", "Spin–orbit coupling takes the ground state's density of states at the Fermi level from 0.70 to 0.53 per eV per atom. So large a change may come from a sharp peak, and is then unreliable."]}, "run_times": {"this_property": ["Our DFT code, r²SCAN single point with density of states, 2 runs (6 atoms, 400 k-points, 1,944-point k-mesh for the density of states): 55 to 83 s each on 4 vCPUs (Intel Xeon).", "Of these, the runs added for the analysis of the shells (methods run: r²SCAN) used 3.7 vCPU-minutes.", "Of these, the runs added for the analysis of the Fermi level (methods run: r²SCAN) used 5.5 vCPU-minutes.", "A calculation may also rest on runs that weren't added for it."]}}